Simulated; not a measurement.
{"formula": "Sc2FeSi2", "space_group": "C2/m", "property": "vacancy", "of": {"defect": "Si vacancy", "site": ["Si", "4i", 0.3556, 0, 0.4347], "charge": 0}, "method": {"name": "r²SCAN supercell, relaxed in a fixed cell", "program": "dft", "known_error": "In 25 pure metals the vacancy's energy was 0.3 eV from the measured one on average and up to 1.1 eV off; no alloy or metallic compound was checked, and of magnetic compounds only two oxides, whose O vacancies were 0.3 and 0.9 eV too high."}, "notes": ["It is in an antiferromagnetic supercell of 60 atoms that repeats every 10.3 Å.", "In the compound the chemical potential of Si is at most its element's, and wherever it is lower, the vacancy costs less by as much.", "An element's sites are numbered in the order in which the structure lists them.", "The remaining notes are on the crystal's structure and ground state.", "r²SCAN can give a metal moments that are too large, or that the real one lacks, and can choose the wrong order."], "caution": "The crystal's structure or ground state is in some doubt; see the notes after the results.", "values": {"formation_energy_with_its_atom_put_in_its_element_eV": 3.27, "the_same_with_no_atom_moved_eV": 3.46, "element_as": "Si (space group Fd-3m)", "change_of_net_moment_muB": 0.5}, "structure": {"cell": {"a": 9.896, "b": 3.986, "c": 9.471, "beta": 118.22}, "sites": [["Sc", "4i", 0.0028, 0, 0.3282], ["Sc", "4i", 0.1859, 0, 0.1066], ["Fe", "4i", 0.2741, 0, 0.633], ["Si", "4i", 0.3556, 0, 0.4347], ["Si", "4i", 0.4893, 0, 0.1219]], "relaxed_in": "r²SCAN", "starting_structure": "a calculated one from the Materials Project"}, "ground_state": {"method": "r²SCAN", "program": "dft", "energy_above_hull_meV_per_atom": 0, "magnetic_order": "antiferromagnetic"}, "notes_on_the_results": {"notes": ["Of the sites that DFT relaxed, the cheapest is Si1.", "Relaxing moves the nearest atoms: 3 Fe by 0.11 to 0.22 Å inwards; 1 Si by 0.02 Å outwards.", "A learned potential (PET-OMat) gave DFT its first guesses, and found no other low minimum by pushing the atoms around this vacancy. Also relaxed: Si2, 0.02 eV higher (its largest move is Sc's 0.07 Å).", "The remaining notes are on the crystal's structure and ground state.", "In its magnetic order, a distortion shifts atoms by up to 0.03 Å, which is averaged out in the structure that is given."]}, "run_times": {"this_property": ["The learned potential PET-OMat, relaxations of a supercell with a vacancy (59 atoms, 2 defect positions): 26 s on 16 vCPUs (AMD EPYC).", "r²SCAN relaxation in a fixed cell, 3 runs (3×3×3 k-mesh, spin-polarised): from 3.0 min (60 atoms, 5 steps) to 8.2 min (59 atoms, 7 steps) on 16 vCPUs (AMD EPYC), summing to 17 min.", "r²SCAN single point, 6 runs (spin-polarised): from 16 s (20 atoms, 81 k-points) to 23 min (59 atoms, 180 k-points) on 16 vCPUs (AMD EPYC), summing to 46 min.", "Together these used 17 vCPU-hours.", "Its runs, timed or not, include those on the perfect crystal, but not any shared ones behind its element's energy."]}}